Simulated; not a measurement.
{"formula": "LiCuO", "space_group": "I4/mmm", "property": "electric field gradients and quadrupole couplings", "method": {"name": "r²SCAN", "program": "dft", "known_error": "In our tests on 74 crystals, 83 quadrupole couplings of various elements lay typically 10% from the measured ones, and within 25% four times in five, though small ones can be far off."}, "notes": ["The gradients are for atoms at rest. Vzz is the tensor's principal value of largest size. A coupling is the size of eQVzz/h, for the isotope's tabulated quadrupole moment Q (Stone, IAEA, INDC(NDS)-0833, 2021).", "The remaining notes are on the crystal's structure and ground state.", "r²SCAN puts Cu's and Ag's filled d levels too high, so such a compound's gap is typically 0.8 to 1.5 eV too narrow, and can close."], "values": {"sites": {"Li": {"Vzz_1e21_V_per_m2": -0.25, "asymmetry": 0.63, "isotope": "7Li", "quadrupole_coupling_size_MHz": 0.241, "highest_NQR_line_MHz": 0.128}, "Cu": {"Vzz_1e21_V_per_m2": -8.03, "asymmetry": 0.09, "Vzz_axis": "at right angles to c (towards a neighbouring O)", "isotope": "63Cu", "quadrupole_coupling_size_MHz": 42.7, "highest_NQR_line_MHz": 21.4}, "O": {"Vzz_1e21_V_per_m2": -5.9, "asymmetry": 0.0, "isotope": "17O", "quadrupole_coupling_size_MHz": 3.65, "highest_NQR_line_MHz": 1.1}}}, "structure": {"cell": {"a": 8.394, "c": 3.824}, "sites": [["Li", "8i", 0.3518, 0, 0], ["Cu", "8h", 0.3412, 0.3412, 0], ["O", "8j", 0.1904, 0.5, 0]], "relaxed_in": "r²SCAN", "starting_structure": "a measured one from the Crystallography Open Database"}, "ground_state": {"method": "r²SCAN", "program": "dft", "energy_above_hull_meV_per_atom": 0, "magnetic_order": "none"}, "notes_on_the_results": {"notes": ["Among the atoms of Cu, Vzz lies along 2 different directions.", "By Löwdin's projections, Cu's d orbitals hold 9.65 electrons, and dxy + dx²−y² − (dxz + dyz)/2 − dz² is +0.31, with z along the axis of Vzz. These counts move charge from anions to cations, so they compare only between sites with like neighbours, and to about 0.03 electron. A positive imbalance makes Vzz more positive, but uneven p orbitals, which aren't counted, often outweigh it."]}, "run_times": {"this_property": ["r²SCAN single point with electric field gradients (12 atoms, 320 k-points): 11 s on 4 vCPUs (AMD EPYC).", "r²SCAN single point (12 atoms, 320 k-points): 15 s on 4 vCPUs (AMD EPYC).", "Together these used 1.7 vCPU-minutes."]}}